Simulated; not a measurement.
{"formula": "ZrWMoO8", "space_group": "P3m1", "property": "Pockels effect", "method": {"name": "r²SCAN perturbation theory for χ⁽²⁾, the Raman tensors and the Born charges, and r²SCAN+rVV10 finite displacements for the vibrations at Γ, in a clamped cell at 0 K and at low optical frequency", "program": "The DFT code, with our own scripts for combining those by Veithen, Gonze and Ghosez's formula", "known_error": "In our tests on ten bulk crystals with gaps over 1.5 eV in r²SCAN, a main entry was typically 16% from the measured one and 0.6 to 1.3 times it, but three or four times off against films of AlN and GaN, and other entries were rougher."}, "notes": ["r is in Voigt's notation, with x along a and z along c. Symmetry gives the entries that aren't listed, and all change sign in the inverted crystal.", "Each largest value is over all polarisations of the light and directions of the field. The field's sense, which isn't given, is the one that makes r positive, and its parts' signs follow that.", "A field E changes the refractive index n by −n³rE/2.", "The values leave out spin–orbit coupling.", "The remaining notes are on the crystal's structure and ground state.", "In a wide-gap oxide of Ti, V, Nb, Ta, Mo or W, the gap in r²SCAN+rVV10 is typically 0 to 15% below the measured edge of absorption, by our tests."], "caution": "The crystal's structure or ground state is in some doubt; see the notes after the results.", "values": {"largest_r_pm_per_V": 1.1, "largest_n3r_pm_per_V": 8.29, "largest_n3r_over_the_permittivity_along_the_field_pm_per_V": 0.67, "of_the_largest_r": {"light_polarised": "at θ = 60° from z and φ = −30° from x", "field": "at θ = 84° from z and φ = −30° from x", "electrons_part_pm_per_V": 0.05, "ions_part_pm_per_V": 1.05, "clamped_permittivity_along_the_field": 13.5, "vibrations_that_give_most": [{"frequency_cm-1": 756, "part_pm_per_V": 1.5, "kinetic_energy": "80% on O and 18% on Mo"}, {"frequency_cm-1": 781, "part_pm_per_V": -1.05, "kinetic_energy": "89% on O"}]}, "of_the_largest_n3r_over_the_permittivity": {"light_polarised": "at θ = 69° from z and φ = −30° from x", "field": "at θ = 44° from z and φ = −30° from x", "refractive_index": 1.977, "r_pm_per_V": 0.85, "electrons_part_pm_per_V": 0.02, "ions_part_pm_per_V": 0.83, "clamped_permittivity_along_the_field": 9.9, "vibrations_that_give_most": [{"frequency_cm-1": 756, "part_pm_per_V": 1.0, "kinetic_energy": "80% on O and 18% on Mo"}, {"frequency_cm-1": 781, "part_pm_per_V": -0.69, "kinetic_energy": "89% on O"}]}, "r_pm_per_V": {"r22": 0.69, "r51": 0.66, "r13": 0.23, "r33": -0.22}, "electrons_parts_pm_per_V": {"r22": 0.07, "r51": 0.0, "r13": 0.0, "r33": -0.22}, "ions_parts_pm_per_V": {"r22": 0.62, "r51": 0.66, "r13": 0.23, "r33": 0.0}, "refractive_indices_for_light_polarised": {"across c": 1.998, "along c": 1.85}}, "structure": {"cell": {"a": 5.938, "c": 5.476}, "sites": [["Zr", "1a", 0, 0, 0], ["W", "1b", "1/3", "2/3", 0.3131], ["Mo", "1c", "2/3", "1/3", 0.689], ["O", "1b", "1/3", "2/3", 0.6272], ["O", "1c", "2/3", "1/3", 0.3783], ["O", "3d", 0.1671, 0.8329, 0.2132], ["O", "3d", 0.832, 0.168, 0.7893]], "relaxed_in": "r²SCAN+rVV10", "starting_structure": "a calculated one from the Materials Project"}, "ground_state": {"method": "r²SCAN+rVV10", "program": "dft", "energy_above_hull_meV_per_atom": 58, "magnetic_order": "none"}, "notes_on_the_results": {"notes": ["The electrons' response keeps r²SCAN's own gap, which is about 3.8 eV on its k-mesh, though a mesh can miss the band edges. The cell is clamped, as above its acoustic resonances, so the part that a piezoelectric strain adds is left out.", "The product n³r is largest for about the same light and field as r.", "The remaining notes are on the crystal's structure and ground state.", "In a separate calculation of its elastic constants at 0 K, a strain lowered the structure's energy, so it came out mechanically unstable. These values are for it undistorted.", "The crystal's relaxation moved far from the starting structure.", "Another structure of this formula, one from the Materials Project in space group R3, lies 19 meV per atom below the crystal."]}, "run_times": {"this_property": ["r²SCAN DFPT Raman tensors and χ⁽²⁾ with their ground state (11 atoms, 3×3×3 k-mesh, 4×4×4 k-mesh for the density and further k-points of its own for the field's response): 25 s on 16 vCPUs (AMD EPYC).", "r²SCAN+rVV10 finite-difference Γ-point phonons with their ground state (11 atoms, 80 k-points): 33 s on 16 vCPUs (AMD EPYC).", "r²SCAN DFPT permittivity and Born charges with their ground state (11 atoms, 80 k-points, further k-points of its own for the field's response): 12 s on 16 vCPUs (AMD EPYC).", "Together these used 19 vCPU-minutes."]}}